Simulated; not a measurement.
{"formula": "Zr7Ir2Te2", "space_group": "Imm2", "property": "Bader charges", "method": {"name": "r²SCAN, with Bader's analysis of the density", "program": "our DFT code", "known_error": "In our tests on over 100 crystals, our DFT code's and VASP's mean charges of an element differed by 0.01 e in the median, and by about 0.3 e at most, in perchlorates, where our DFT code's match a calculation with all the electrons."}, "notes": ["Sites are numbered by element in the order of the structure's list, and are given only where an element's atoms differ by 0.05 e or more.", "A Bader charge is not an oxidation state: in a salt it's usually smaller, and in an alloy it also counts how the atoms share the space.", "Our own script averages the atoms' charges, and gives any maximum of the density on a bond between two like atoms of a non-metal or metalloid to those atoms.", "Electrons between the atoms, as in an electride, count as an atom's unless the density has a maximum there.", "The values leave out spin–orbit coupling."], "values": {"mean_charges_e": {"Zr": 1.24, "Ir": -2.84, "Te": -1.51}, "charges_of_unlike_sites_e": {"Zr1": 0.84, "Zr2": 1.3, "Zr3": 1.27, "Zr4": 1.37, "Te1": -1.48, "Te2": -1.54}, "mean_basin_volumes_Å3": {"Zr": 17.2, "Ir": 30.1, "Te": 31.8}}, "structure": {"cell": {"a": 3.666, "b": 14.723, "c": 9.055}, "sites": [["Zr", "2a", 0, 0, 0], ["Zr", "4d", 0, 0.1323, 0.4259], ["Zr", "4d", 0, 0.3193, 0.6338], ["Zr", "4d", 0, 0.3495, 0.2645], ["Ir", "4d", 0, 0.2365, 0.9402], ["Te", "2a", 0, 0, 0.6724], ["Te", "2b", 0, 0.5, 0.7683]], "relaxed_in": "r²SCAN", "starting_structure": "a calculated one, made by putting other elements into a structure from the Materials Project or the Crystallography Open Database and relaxing it with the learned potential PET-OMat"}, "ground_state": {"method": "r²SCAN", "program": "our DFT code", "energy_above_hull_meV_per_atom": 35, "magnetic_order": "none"}, "run_times": {"this_property": ["Our DFT code, r²SCAN single point with Bader charges (11 atoms, 432 k-points): 24 s on 16 vCPUs (AMD EPYC)."]}}